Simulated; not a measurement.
{"formula": "Fr2NpCl6", "space_group": "P-3m1", "property": "magnetic ground state among collinear orders", "method": {"name": "r²SCAN+rVV10", "program": "dft", "known_error": "On compounds of Ce, Yb and the actinides in our tests, it told rightly whether a magnet has a net moment or is an antiferromagnet in 29 of 41, and gave moments to 30 of 43 that have no magnetic order."}, "notes": ["The moments are spins alone, and a site's is that within a sphere whose radius is about 0.4 of its atom's shortest bond.", "The values with spin–orbit coupling rest on a further run, with no atom moved and the spins started along c. All the others leave it out. A small change in an actinide's spin doesn't show that the coupling matters little.", "Nearly all the compounds of Fr from which the hull is built are copies of like elements' compounds, so a missing competing phase is likelier than usual.", "A partly filled 5f shell has several states in r²SCAN, and a calculation can end in one that is up to 0.1 eV per atom above the lowest, with another gap and another ranking of the magnetic orders.", "The moments on neptunium are the spins alone, without the orbital moment, which opposes the spin and is usually as large or larger. The real moments on neptunium, and their order, may be quite different, or they may vanish.", "The fillings of the 5f orbitals in these states weren't compared, so some of the difference between them may not be a coupling of the spins.", "r²SCAN puts the filled 5f levels of neptunium too high and the empty ones too low, so the real gap may be much wider than r²SCAN's, as it was by 1.5 to 2 eV in our tests of three dioxides.", "With spin–orbit coupling a gap in r²SCAN+rVV10 is usually too narrow, so it needn't be nearer the real one than the gap without."], "caution": "Some of these results are doubtful; see the notes after them.", "values": {"magnetic_order": "antiferromagnetic", "kind_of_order_is_decided_in_this_method": true, "net_moment_μB_per_formula_unit": 0.0, "site_moments_μB": {"Np": [2.86, -2.86]}, "with_spin_orbit": {"sizes_of_spin_moments_μB": {"Np": 2.71}}, "without_it_on_the_same_k_points": {"sizes_of_spin_moments_μB": {"Np": 2.86}}, "list_of_orders_from_another_structure_or_filling": [{"order": "the ground state's order (spins opposed in all of the Np–Np pairs at 6.07 Å and 2/3 at 7.47 Å)", "energy_meV_per_magnetic_atom": -619}, {"order": "spins opposed in none of the Np–Np pairs at 6.07 Å and 2/3 at 7.47 Å", "energy_meV_per_magnetic_atom": -619}, {"order": "parallel spins", "energy_meV_per_magnetic_atom": 0}, {"order": "spins opposed in all of the Np–Np pairs at 6.07 Å and none at 7.47 Å", "energy_meV_per_magnetic_atom": 4.6}]}, "structure": {"cell": {"a": 7.491, "c": 6.046}, "sites": [["Fr", "2d", "1/3", "2/3", 0.2666], ["Np", "1a", 0, 0, 0], ["Cl", "6i", 0.1671, 0.8329, 0.7604]], "relaxed_in": "r²SCAN+rVV10", "starting_structure": "a guess, made by putting other elements into another crystal's structure, with its cell estimated from like compounds, by learned potentials and a fit to DFT's volumes"}, "ground_state": {"method": "r²SCAN+rVV10", "program": "dft", "energy_above_hull_meV_per_atom": 0}, "notes_on_the_results": {"notes": ["By their coarse meshes of k-points, the list's energies can be several meV off.", "Spins are opposed in all of the Np–Np pairs at 6.05 Å and in 2/3 at 7.49 Å. The spins form alternating (011) layers, 4.4 Å apart. With its spins parallel, the net moment is 3.00 μB per formula unit, which counts the spin outside the spheres too.", "This is the lowest state found from seven collinear starts. The list's distances and energies, per Np, are from rougher runs with fewer k-points, on the structure to which parallel spins first relaxed. With the two compared states relaxed and with the full k-points, this state lies 170 meV per Np below parallel spins. The list leaves out the state without moments, which lies at +1846. In the list, the states at 0 and +4.6 are metals.", "Parallel spins gain 454 meV per Np on leaving the crystal's symmetry, under which the electrons share a degenerate level's orbitals equally. That comes from filling some of those orbitals rather than others, together with the distortion, and mostly from the filling if the atoms hardly move. The comparison of the orders allows for it.", "Spin–orbit coupling, which the search of orders leaves out, splits an f shell's levels by itself, so the real crystal may gain nothing by distorting.", "The list is from before parallel spins gained 454 meV per Np, so its differences hold much of that gain, and aren't couplings of the spins."]}}